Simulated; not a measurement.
{"formula": "HgZnTe2", "space_group": "P-4m2", "property": "orbital make-up of the electronic states", "method": {"name": "r²SCAN+rVV10, with Löwdin's projections of the states", "program": "our DFT code", "known_error": "In our tests on 61 crystals, our DFT code and VASP agreed within 0.05 eV on a centre and 1 point on a share nine times in ten, but another choice of orbitals often changes a share by 10 to 60% of itself, and typically moves a centre by 0.1 eV, or by 0.3 for an early metal's d and 0.7 for a metal's p."}, "notes": ["Our DFT code projects the states on free atoms' orbitals, made orthogonal by Löwdin's method, and our own script averages over energy, so counts and shares are approximate.", "A shell's centre is the mean energy of the middle 80% of its filled states, over all its element's atoms, and its marks are the means around their 10% and 90% points. Its count includes its share of the bonds, so a formally empty shell has one too.", "In our tests against measurement (in arXiv:1505.05245 and arXiv:2007.11150), r²SCAN put the d states of Zn and Cd 1.6 to 3.2 eV too high.", "Energies are from the valence-band top, and states are counted down to −17 eV. A shell may have gaps between its marks, so its centre is a mean and needn't be a level. Weight in a distant band can pull a mark far out, and the centre too.", "The shares of the highest filled and the lowest empty state are means over any states that are degenerate with them. Those within 0.3 eV can differ, since a flatter band nearby can outweigh that state.", "These states are calculated without spin–orbit coupling, which would split Hg 5d and Te 5p, and could mix or swap the make-up of the band edges.", "The remaining notes are on the crystal's structure and ground state.", "The ground state's two gaps alone don't show whether spin–orbit coupling has inverted the bands.", "Without spin–orbit coupling, a narrow gap in r²SCAN+rVV10 of a compound of Sb, Te, Hg or Tl can be too wide as well as too narrow.", "With spin–orbit coupling a gap in r²SCAN+rVV10 is usually too narrow, unless the bands are inverted, so it needn't be nearer the real one than the gap without."], "caution": "Some of these results are doubtful; see the notes after them.", "values": {"filled_shells": {"Hg 5d": {"electrons_per_atom": 10.0, "centre_eV": -7.02, "lower_mark_eV": -7.3, "upper_mark_eV": -6.2}, "Zn 3d": {"electrons_per_atom": 10.0, "centre_eV": -7.15, "lower_mark_eV": -7.3, "upper_mark_eV": -6.9}, "Te 5s": {"electrons_per_atom": 1.9, "centre_eV": -11.35, "lower_mark_eV": -11.9, "upper_mark_eV": -7.5}, "Te 5p": {"electrons_per_atom": 4.9, "centre_eV": -2.56, "lower_mark_eV": -5.8, "upper_mark_eV": -0.9}}, "shares_within_0.3_eV_of_the_valence_band_top_percent": {"Te 5p": 89, "Hg 5d": 5, "Zn 3d": 2, "the rest": 3}, "shares_within_0.3_eV_of_the_conduction_band_bottom_percent": {"Te 5s": 25, "Te 5p": 14, "the rest": 60}, "shares_of_the_highest_filled_state_percent": {"Te 5p": 91, "Hg 5d": 6, "Zn 3d": 2, "the rest": 2}, "shares_of_the_lowest_empty_state_percent": {"Te 5s": 30, "Te 5p": 4, "the rest": 67}}, "structure": {"cell": {"a": 4.439, "c": 6.341}, "sites": [["Hg", "1a", 0, 0, 0], ["Zn", "1c", 0.5, 0.5, 0.5], ["Te", "2g", 0, 0.5, 0.2717]], "relaxed_in": "r²SCAN+rVV10", "starting_structure": "a calculated one from the Materials Project"}, "ground_state": {"method": "r²SCAN+rVV10", "program": "our DFT code", "energy_above_hull_meV_per_atom": 11, "magnetic_order": "none"}, "notes_on_the_results": {"notes": ["At the conduction-band bottom the band is so light that few k-points lie near it, so the shares within 0.3 eV of it may be off by 10 points.", "The rest of the states lies in shells that aren't named, such as most elements' outer s, or in no orbital, as between the atoms. At the conduction-band bottom it is so large that the named shells are a poor description. Most metals' empty p shells aren't projected on, so their neighbours' counts and shares take in part of that weight.", "The remaining notes are on the crystal's structure and ground state.", "Another structure of this formula, one built by analogy in space group I-42d, lies 8 meV per atom below the crystal."]}, "run_times": {"this_property": ["Our DFT code, r²SCAN+rVV10 single point with density of states (4 atoms, 245 k-points, 1,521-point k-mesh for the density of states): 26 s on 4 vCPUs (Intel Xeon)."]}}